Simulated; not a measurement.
{"formula": "Cs4ICl3", "space_group": "Cmmm", "property": "pair of antisites", "of": {"defect": "Cl and I on each other's sites", "charge": 0}, "method": {"name": "r²SCAN+rVV10 supercell, relaxed in a fixed cell", "program": "dft", "known_error": "It wasn't checked against measurement; in our tests larger cells changed it by up to 0.52 eV, and may change it by more where the two atoms aren't neighbours or leave their sites."}, "notes": ["Two nearby atoms of unlike elements, from among Cl and I, were exchanged in a supercell of 64 atoms that repeats every 14.2 Å, and all atoms were relaxed in the fixed cell.", "Only the neutral defect was calculated, though in a crystal with a gap a charged one may cost less.", "An element's sites are numbered in the order in which the structure lists them.", "The values leave out spin–orbit coupling.", "The remaining notes are on the crystal's structure and ground state.", "The gap of a halide in r²SCAN+rVV10 is typically 25 to 35% too narrow, by our tests.", "With spin–orbit coupling a gap in r²SCAN+rVV10 is usually too narrow, so it needn't be nearer the real one than the gap without."], "structure": {"cell": {"a": 10.066, "b": 14.25, "c": 5.037}, "sites": [["Cs", "4g", 0.2292, 0, 0], ["Cs", "4j", 0, 0.2402, 0.5], ["I", "2c", 0.5, 0, 0.5], ["Cl", "2d", 0, 0, 0.5], ["Cl", "4e", 0.25, 0.25, 0]], "relaxed_in": "r²SCAN+rVV10", "starting_structure": "a calculated one from the Alexandria database"}, "values": {"energy_to_exchange_two_nearby_atoms_eV": -0.09}, "ground_state": {"method": "r²SCAN+rVV10", "program": "dft", "energy_above_hull_meV_per_atom": 58, "magnetic_order": "none"}, "notes_on_the_results": {"notes": ["The cheapest pair is Cl2–I (5.04 Å), whose exchange takes −0.09 eV. Since that is below zero, the crystal is lower with some atoms exchanged than in this order.", "The mean distance to the atoms that were nearest to each site goes from 3.56 to 3.75 Å with I on Cl2's site (6 Cs) and from 3.71 to 3.52 Å with Cl on I's site (6 Cs).", "The crystal's gap in r²SCAN+rVV10 is 4.64 eV, and the swap leaves no level deep in it, and no free electrons or holes.", "A learned potential (PET-OMat) gave DFT its first guesses, and found no other low minimum by pushing the atoms around this pair, leaving aside any in which it goes back. Also relaxed: Cl1–I (5.03 Å), 0.44 eV higher. The relaxation kept any symmetry that the pair has, which may be all that stops its atoms from going back."]}, "run_times": {"this_property": ["The learned potential PET-OMat, relaxations of a supercell with an antisite pair (64 atoms, 2 defect positions): 26 s on 16 vCPUs (Intel Xeon).", "r²SCAN+rVV10 relaxation in a fixed cell, 3 runs (64 atoms, 2 k-points): from 21 s to 42 s (both of those: 3 steps) on 16 vCPUs (Intel Xeon), summing to 88 s.", "r²SCAN+rVV10 single point, 5 runs (64 atoms): from 25 s (2 k-points, spin-polarised) to 59 s (8 k-points) on 16 vCPUs (Intel Xeon), summing to 3.5 min.", "r²SCAN+rVV10 single point (8 atoms, 64 k-points): 15 s on 4 vCPUs (Intel Xeon).", "Together these used 87 vCPU-minutes.", "Its runs, timed or not, include those on the perfect crystal."]}}